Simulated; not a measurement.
{"formula": "FeCr2S4", "space_group": "C2/m", "property": "electronic permittivity and Born charges", "method": {"name": "HSE06 perturbation theory, with the ions held, on the structure from r²SCAN, in its magnetic order", "program": "dft", "known_error": "In our tests of HSE06 on 15 magnetic insulators, beside four in which it gave no value or didn't finish, the electronic permittivity was typically 6% from the measured one, and no crystal's mean error was much over 10%, except in two compounds of Eu, whose values were 20 and 51% too high."}, "notes": ["The indices and the reflectance, at normal incidence, hold well below the gap and above the vibrations, and the polarisability is by Clausius and Mossotti's relation. A single permittivity is a mean over directions, and the single index and the reflectance follow from the mean electronic permittivity. The principal indices are listed lowest first, and the birefringence is their spread.", "Tensors have x along a and y in the plane of a and b, and a Born tensor is that of the atom at its site's listed position, with a row for each direction of the field. An element's sites are numbered in the structure's order.", "The structure's stability wasn't tested in HSE06.", "The remaining notes are on the crystal's structure and ground state.", "A real form can lie above another if it is made at high pressure or temperature. DFT can also misrank two forms, as r²SCAN puts rutile above anatase, and hcp Co above bcc.", "r²SCAN's large moments can open a gap in a chalcogenide or pnictide of Fe, Co or Ni that is really a metal, as FeSe is, though a real gap may also be over twice as wide.", "r²SCAN can choose the wrong magnetic order, or give one to a crystal that really has none."], "caution": "Some of these results are doubtful; see the notes after them.", "structure": {"cell": {"a": 12.849, "b": 3.458, "c": 6.03, "beta": 118.29}, "sites": [["Fe", "2a", 0, 0, 0], ["Cr", "4i", 0.2609, 0, 0.2715], ["S", "4i", 0.1299, 0, 0.4519], ["S", "4i", 0.366, 0, 0.0291]], "relaxed_in": "r²SCAN", "starting_structure": "a calculated one from the Materials Project"}, "values": {"electronic_permittivity": 8.9, "refractive_index": 2.98, "principal_refractive_indices": [2.855, 3.005, 3.082], "birefringence": 0.227, "reflectance_below_the_gap": 0.248, "electronic_polarisability_Å3_per_formula_unit": 20.4, "electronic_permittivity_tensor": [[8.23, 0, -0.25], [0, 9.5, 0], [-0.25, 0, 8.95]], "born_charges_e": [{"site": "Fe", "mean": 2.31, "tensor": [[3.04, 0, 0.87], [0, 2.22, 0], [0.89, 0, 1.68]]}, {"site": "Cr", "mean": 2.45, "tensor": [[1.85, 0, -0.67], [0, 3.0, 0], [-0.75, 0, 2.52]]}, {"site": "S1", "mean": -1.43, "tensor": [[-1.19, 0, 0.06], [0, -1.36, 0], [0.15, 0, -1.74]]}, {"site": "S2", "mean": -2.18, "tensor": [[-2.18, 0, 0.17], [0, -2.74, 0], [0.16, 0, -1.61]]}]}, "measured": ["Measured on FeCr2S4 (cubic spinel, Fd-3m): electronic permittivity 11.5 (single crystal, fit to infrared reflectivity)."], "ground_state": {"method": "r²SCAN", "program": "dft", "energy_above_hull_meV_per_atom": 30, "magnetic_order": "ferrimagnetic", "kind_of_order_is_decided_in_this_method": false}, "notes_on_the_results": {"notes": ["Those differ slightly, which adds to the error of any difference between the runs, and can by itself fail a check.", "The field's first k-mesh was too coarse, so HSE06's response is from a finer one.", "Where the gap without exact exchange is narrow or closed, as it is here, HSE06's electronic permittivity can be far off.", "The remaining notes are on the crystal's structure and ground state.", "The crystal lies 30 meV per atom above another structure of this formula, a measured one (COD 9012149) in space group Fd-3m.", "The magnetic order is undecided, since the lowest states are too close to rank with confidence.", "The gap depends on the order: in r²SCAN and on the same k-points, another state, with opposed spins and no net moment, has a gap of 0.50 eV."]}, "run_times": {"this_property": ["HSE06 single point (7 atoms, 64 k-points, spin-polarised): 23 s on 16 vCPUs (AMD EPYC).", "HSE06 DFPT permittivity and Born charges with their ground state (7 atoms, 64 k-points, spin-polarised): 20 min on 16 vCPUs (AMD EPYC).", "PBEsol+U single point, 9 runs (7 atoms, spin-polarised): from 5 s (48 k-points, light settings) to 19 s (384 k-points) on 4 vCPUs (AMD EPYC), summing to 94 s.", "PBEsol+U search for the lowest filling of the orbitals, 2 runs (7 atoms, 36 k-points, spin-polarised, light settings): 4 to 15 s each on 4 vCPUs (AMD EPYC).", "PBEsol+U single point with band energies (7 atoms, 384 k-points, bands at 282 k-points, spin-polarised): 18 s on 16 vCPUs (AMD EPYC).", "PBEsol+U single point with band energies, 2 runs (7 atoms, 384 k-points, spin-polarised): 18 s (bands at 30 k-points) and 22 s (bands at 60 k-points) on 4 vCPUs (AMD EPYC).", "HSE06 DFPT permittivity and Born charges with their ground state (7 atoms, 300 k-points, further k-points of its own for the field's response, spin-polarised): 9.3 min on 32 vCPUs (AMD EPYC).", "Together these used 11 vCPU-hours."]}}